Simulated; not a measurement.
{"formula": "BaPdGe", "space_group": "P2_13", "property": "plasma frequency and Fermi velocity", "method": {"name": "r²SCAN", "program": "The DFT code and BoltzTraP2 26.3.1", "known_error": "In our tests on 28 metals, its plasma frequencies missed the measured ones by 13% in the median and were mostly too high, most of all in the magnets Fe and FeSn, at 1.7 and 2.6 times the measured."}, "notes": ["BoltzTraP2 interpolated the bands from 121 irreducible k-points. The sums over the Fermi surface are at 300 K, without spin–orbit coupling. The plasma frequency is Drude's, unscreened. All electrons are taken to have one mean free path λ, which isn't calculated. Correlations that make electrons heavier are left out."], "caution": "The crystal's structure or ground state is in some doubt; see the notes after the results.", "values": {"plasma_frequency_eV": 2.13, "rms_fermi_velocity_1e5_m_per_s": 4.54, "resistivity_times_mean_free_path_1e-16_ohm_m2": 49.6}, "structure": {"cell": {"a": 6.806}, "sites": [["Ba", "4a", 0.1126, 0.1126, 0.1126], ["Pd", "4a", 0.8424, 0.8424, 0.8424], ["Ge", "4a", 0.409, 0.409, 0.409]], "relaxed_in": "r²SCAN", "starting_structure": "a calculated one, made by putting other elements into a structure from the Materials Project or the Crystallography Open Database and relaxing it with the learned potential PET-OMat"}, "ground_state": {"method": "r²SCAN", "program": "dft", "energy_above_hull_meV_per_atom": 0, "magnetic_order": "none"}, "notes_on_the_results": {"notes": ["On their own k-mesh, these sums have 0.22 states per eV and atom at the Fermi level.", "The remaining notes are on the crystal's structure and ground state.", "Learned potentials relaxed some other structures of this formula and put them higher, and DFT didn't calculate them, so one may still be lower."]}, "run_times": {"this_property": ["r²SCAN single point with band energies, 2 runs (12 atoms, 128 k-points): 27 s (bands at 22 k-points) and 38 s (bands at 48 k-points) on 4 vCPUs (AMD EPYC).", "r²SCAN single point with band energies, 3 runs (12 atoms, 128 k-points): from 22 s (bands at 121 k-points) to 75 s (bands at 320 k-points) on 16 vCPUs (AMD EPYC), summing to 2.5 min.", "BoltzTraP2, band interpolation and Boltzmann transport, 3 runs (12 atoms, 8 bands): from 2 s (22 irreducible k-points) to 3 s (121 irreducible k-points) on 4 vCPUs (AMD EPYC), summing to 7 s.", "Together these used 45 vCPU-minutes."]}}